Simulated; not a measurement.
{"material": "amorphous SiO₂/largely crystalline HfO₂ with an oxide layer of 75% Ba and 25% Rb", "family": "dipole layers between amorphous silica and largely crystalline hafnia", "design": {"dopant": "Ba", "codopant": "Rb", "share": 25}, "added_cations_1e14_per_cm2": {"Ba": 5.44, "Rb": 1.81}, "method": "Learned potentials made this structure. NEP89 quenched the two films, and PET-MAD relaxed them, and then, with every mass set to 25 u, melted the middle of the stack at 5000 K, held it at 3200 K for 4.5 ps, cooled it to 1400 K in 9 ps and then to 100 K, and relaxed it. r²SCAN at 500 eV (PAW, Γ point, dipole correction) then relaxed it for up to 12 steps, towards 0.12 eV/Å. Atoms tagged 0 stayed where the potentials put them, and those tagged 2 moved as one body. The undoped stacks' and crystalline oxides' values were calculated beforehand in the DFT code, with the same PAW files. A threshold shift is the vacuum step of a blank, which is the same stack with a layer of HfO₂, less this stack's.", "check_against_measurements": "This method missed its check: for six elements, differences between mean shifts were 0.32 V off, where 0.25 was allowed and predicting no change gives 0.44. That supports a large change's direction, and not its size. The other quantities are unchecked. No measured shift was compared for Ba. No measured shift was compared for Rb.", "limits": "There is no silicon channel, gate metal or fixed charge, and the layer was put at the interface by hand. The potentials have no explicit long-range electrostatics. PET-MAD's energies favour large dipoles more than r²SCAN's do, so it probably exaggerates differences between layers. The slab's free faces can set its gap. The melt's height is fixed by an assumed volume for each oxide, which the added thickness mostly repeats.", "note": "This is one small glass. Its step scatters from glass to glass by 0.6 to 1.2 V, depending on the layer, so only the mean of many is a prediction. A state's shares are as the DFT code divides it among the atoms, and another division would give other shares.", "zero_of_the_shifts": "The blank only adds HfO₂ to HfO₂, which should shift nothing, yet its vacuum step lies 0.26 ± 0.05 V from that of the stack with no layer, for an unknown cause. So the zero of these shifts is unsure by about that much, and those from the blank were mostly more negative than the measured ones.", "threshold_shift_of_all_cells_V": {"mean": -1.419, "standard_error": 0.091, "cells": 123, "mean_from_the_stack_with_no_layer": -1.155}, "r2SCAN": {"vacuum_step_hafnia_less_silica_eV": 1.295, "slab_gap_eV": 2.814, "highest_filled_state_shares": {"O": 0.95, "Si": 0.0, "Hf": 0.05, "Ba": 0.0, "Rb": 0.0}, "lowest_empty_state_shares": {"O": 0.68, "Si": 0.21, "Hf": 0.0, "Ba": 0.09, "Rb": 0.02}, "threshold_shift_V": -2.955, "largest_force_left_eV_per_angstrom": 0.087, "dopants": {"Ba": {"effective_coordination_number": 4.89, "oxygen_bond_angstrom": 2.662, "share_of_its_oxygens_on_Si": 0.38, "share_of_its_oxygens_on_Hf": 0.62}, "Rb": {"effective_coordination_number": 7.22, "oxygen_bond_angstrom": 2.883, "share_of_its_oxygens_on_Si": 0.62, "share_of_its_oxygens_on_Hf": 0.38}}, "Si_O_Si_bridges": 45, "oxygens_on_one_Si": 6, "O_O_bonds": 0}, "structure_from_the_learned_potentials": {"cell_angstrom": [10.5, 10.5, 30.0], "elements": "O O O O O O Si O O O O Si O Si O O O O O O Si Si O O O Si O O Si Si O O Si O O O Si Si O O O Si O Si O Si O O O O O Si Si Si O O Si Si O Si O Si O Si O O O Si O O O Si O Hf Hf O O Hf O Hf Hf O O Hf O O Hf O O O O O Hf Hf Hf O O O O O O Hf O Hf O O O Hf O Hf O Hf Hf Hf O O Hf O O O O O O Hf O O O O O O O O Hf O O O Hf Hf O O Hf Hf O O O Ba O O Ba O Rb O Ba Ba O Ba Ba Rb O", "tags": "011100101001001010101011100101000010110010110100011001110010010011011101122211221122222221111111222122221222111221111121211112221121122121222111111111111111111", "positions_angstrom": [[5.513, 0.102, 5.738], [9.435, 0.968, 10.075], [10.252, 5.615, 12.514], [6.579, 7.163, 10.351], [1.048, 9.253, 6.501], [4.401, 6.578, 8.626], [4.355, 3.39, 9.873], [0.268, 1.223, 5.696], [6.289, 2.579, 12.149], [9.171, 1.807, 7.682], [7.974, 6.078, 5.568], [5.918, 4.172, 12.29], [6.774, 4.021, 6.547], [9.333, 6.546, 8.31], [8.621, 0.354, 12.712], [2.059, 8.61, 8.815], [8.485, 9.13, 10.534], [5.366, 3.629, 8.628], [9.15, 6.617, 9.916], [2.837, 3.448, 9.188], [5.232, 7.607, 9.562], [8.251, 4.642, 6.347], [7.435, 4.867, 12.348], [8.661, 5.815, 14.588], [4.975, 4.706, 13.499], [6.03, 10.327, 8.752], [4.247, 4.987, 6.584], [6.3, 0.413, 10.264], [10.263, 1.562, 8.835], [2.512, 8.427, 10.383], [8.074, 7.434, 7.755], [4.642, 2.486, 6.329], [9.298, 1.867, 6.062], [9.106, 3.44, 5.625], [0.262, 9.984, 11.636], [2.879, 0.58, 6.236], [5.501, 1.196, 11.558], [1.262, 5.908, 11.904], [4.71, 0.629, 8.211], [7.489, 8.835, 5.641], [4.342, 1.986, 10.662], [4.408, 0.924, 6.621], [1.508, 7.308, 11.086], [1.622, 0.388, 11.842], [7.22, 0.104, 7.698], [3.626, 5.477, 14.134], [5.75, 8.758, 8.514], [9.016, 5.047, 7.736], [2.831, 7.26, 6.68], [1.556, 1.913, 11.168], [2.625, 9.899, 11.048], [1.318, 0.357, 6.617], [1.547, 7.996, 7.407], [1.563, 3.219, 10.176], [2.427, 5.822, 13.013], [1.457, 4.575, 11.014], [7.268, 7.373, 6.322], [4.265, 6.544, 7.004], [8.311, 7.296, 12.343], [5.257, 3.793, 7.016], [1.049, 0.831, 8.154], [8.648, 5.841, 13.023], [5.643, 7.14, 6.362], [7.098, 10.354, 6.086], [4.991, 4.484, 10.943], [4.07, 7.989, 10.608], [0.276, 7.023, 7.69], [9.196, 10.399, 11.325], [4.034, 6.848, 14.863], [0.242, 3.057, 9.271], [8.124, 0.929, 5.424], [8.1, 7.594, 10.766], [9.166, 7.258, 20.529], [0.414, 1.936, 24.145], [0.415, 7.191, 24.143], [5.668, 3.089, 24.567], [0.392, 4.838, 18.847], [4.008, 0.888, 20.52], [9.169, 8.341, 24.568], [9.166, 9.776, 23.039], [0.33, 0.953, 20.495], [3.757, 7.621, 18.692], [2.16, 8.339, 24.569], [7.414, 7.192, 24.148], [7.414, 0.687, 22.559], [3.914, 0.687, 22.556], [2.165, 4.525, 23.046], [5.665, 8.34, 24.576], [9.165, 5.898, 24.517], [5.641, 4.88, 20.895], [7.808, 2.183, 18.61], [2.094, 4.726, 20.924], [5.6, 8.863, 18.948], [9.149, 8.733, 19.033], [7.337, 1.05, 20.364], [2.209, 7.278, 20.737], [7.418, 3.413, 22.752], [3.915, 5.938, 22.561], [0.418, 5.93, 22.564], [0.243, 2.279, 18.821], [0.416, 3.404, 22.754], [3.914, 7.189, 24.148], [5.662, 0.649, 24.513], [2.164, 9.774, 23.038], [0.609, 10.221, 18.844], [0.415, 8.654, 22.745], [2.168, 5.896, 24.518], [5.666, 4.529, 23.042], [3.456, 4.916, 18.738], [2.206, 8.788, 19.376], [2.538, 2.389, 17.511], [5.664, 9.777, 23.044], [9.169, 4.527, 23.045], [7.332, 6.142, 20.35], [10.418, 1.346, 15.882], [9.302, 10.021, 20.777], [1.996, 3.546, 19.138], [5.648, 10.033, 20.891], [2.163, 3.086, 24.574], [3.822, 10.176, 18.947], [3.915, 3.412, 22.757], [5.58, 7.321, 20.398], [2.273, 2.019, 20.428], [3.955, 6.069, 20.384], [7.729, 4.969, 18.737], [9.164, 0.646, 24.512], [3.916, 8.66, 22.759], [0.414, 0.68, 22.56], [9.186, 4.772, 20.934], [5.563, 2.019, 20.18], [7.414, 5.939, 22.564], [1.981, 9.812, 16.332], [1.245, 0.888, 17.254], [9.165, 3.088, 24.572], [5.663, 5.898, 24.516], [0.551, 7.645, 18.836], [7.415, 1.943, 24.141], [0.418, 6.203, 20.442], [7.414, 8.661, 22.757], [2.164, 0.644, 24.51], [3.914, 1.939, 24.142], [9.116, 3.557, 19.294], [2.105, 10.025, 20.967], [9.087, 8.926, 16.982], [2.865, 4.469, 15.133], [2.289, 6.376, 16.901], [9.116, 2.108, 20.8], [5.788, 9.078, 16.939], [7.287, 6.908, 16.422], [1.836, 0.595, 13.408], [7.963, 3.493, 9.878], [7.398, 10.11, 18.976], [10.355, 9.599, 14.516], [7.73, 0.517, 16.653], [5.078, 0.273, 12.741], [4.103, 9.531, 14.78], [1.031, 2.981, 14.208], [5.488, 3.45, 17.854], [7.4, 7.619, 18.813]]}, "structure_after_r2SCAN": {"cell_angstrom": [10.5, 10.5, 30.0], "elements": "O O O O O O Si O O O O Si O Si O O O O O O Si Si O O O Si O O Si Si O O Si O O O Si Si O O O Si O Si O Si O O O O O Si Si Si O O Si Si O Si O Si O Si O O O Si O O O Si O Hf Hf O O Hf O Hf Hf O O Hf O O Hf O O O O O Hf Hf Hf O O O O O O Hf O Hf O O O Hf O Hf O Hf Hf Hf O O Hf O O O O O O Hf O O O O O O O O Hf O O O Hf Hf O O Hf Hf O O O Ba O O Ba O Rb O Ba Ba O Ba Ba Rb O", "tags": "011100101001001010101011100101000010110010110100011001110010010011011101122211221122222221111111222122221222111221111121211112221121122121222111111111111111111", "positions_angstrom": [[5.513, 0.102, 5.738], [9.364, 1.003, 10.026], [10.312, 5.704, 12.535], [6.554, 7.143, 10.342], [1.048, 9.253, 6.501], [4.401, 6.578, 8.626], [4.358, 3.392, 9.883], [0.268, 1.223, 5.696], [6.36, 2.601, 12.109], [9.171, 1.807, 7.682], [7.974, 6.078, 5.568], [5.988, 4.19, 12.257], [6.774, 4.021, 6.547], [9.333, 6.546, 8.31], [8.275, 0.235, 12.492], [2.059, 8.61, 8.815], [8.497, 9.083, 10.334], [5.366, 3.629, 8.628], [9.13, 6.564, 9.907], [2.837, 3.448, 9.188], [5.212, 7.621, 9.566], [8.251, 4.642, 6.347], [7.514, 4.889, 12.298], [8.682, 5.942, 14.553], [5.088, 4.739, 13.48], [6.03, 10.327, 8.752], [4.247, 4.987, 6.584], [6.297, 0.406, 10.256], [10.263, 1.562, 8.835], [2.486, 8.483, 10.387], [8.074, 7.434, 7.755], [4.642, 2.486, 6.329], [9.298, 1.867, 6.062], [9.106, 3.44, 5.625], [0.132, 10.064, 11.6], [2.879, 0.58, 6.236], [5.543, 1.208, 11.574], [1.274, 5.939, 11.812], [4.71, 0.629, 8.211], [7.489, 8.835, 5.641], [4.372, 1.996, 10.671], [4.408, 0.924, 6.621], [1.468, 7.386, 11.072], [1.496, 0.446, 11.83], [7.22, 0.104, 7.698], [3.643, 5.461, 13.985], [5.75, 8.758, 8.514], [9.016, 5.047, 7.736], [2.831, 7.26, 6.68], [1.484, 1.963, 11.113], [2.524, 9.947, 11.058], [1.318, 0.357, 6.617], [1.547, 7.996, 7.407], [1.522, 3.259, 10.122], [2.556, 5.768, 12.748], [1.311, 4.674, 10.82], [7.268, 7.373, 6.322], [4.265, 6.544, 7.004], [8.334, 7.344, 12.284], [5.257, 3.793, 7.016], [1.049, 0.831, 8.154], [8.691, 5.897, 12.996], [5.643, 7.14, 6.362], [7.098, 10.354, 6.086], [5.028, 4.493, 10.926], [4.052, 8.056, 10.594], [0.276, 7.023, 7.69], [9.068, 10.379, 11.202], [3.979, 6.862, 14.658], [0.229, 3.071, 9.187], [8.124, 0.929, 5.424], [8.085, 7.583, 10.706], [8.336, 7.373, 19.886], [-0.443, 2.034, 23.463], [-0.442, 7.289, 23.461], [4.81, 3.188, 23.884], [-0.443, 4.928, 18.132], [3.171, 0.979, 19.847], [8.312, 8.439, 23.886], [8.309, 9.874, 22.357], [-0.552, 1.061, 19.863], [2.977, 7.711, 18.026], [1.303, 8.437, 23.887], [6.557, 7.291, 23.466], [6.557, 0.785, 21.876], [3.057, 0.785, 21.874], [1.308, 4.623, 22.364], [4.808, 8.438, 23.894], [8.308, 5.997, 23.834], [4.801, 4.977, 20.194], [6.993, 2.278, 17.906], [1.214, 4.796, 20.231], [4.805, 8.965, 18.365], [8.31, 8.84, 18.432], [6.504, 1.162, 19.688], [1.373, 7.36, 20.005], [6.561, 3.511, 22.07], [3.058, 6.036, 21.879], [-0.439, 6.028, 21.882], [-0.577, 2.351, 18.135], [-0.441, 3.502, 22.072], [3.057, 7.287, 23.466], [4.805, 0.747, 23.831], [1.307, 9.872, 22.356], [-0.366, 10.281, 18.268], [-0.442, 8.752, 22.063], [1.31, 5.995, 23.836], [4.809, 4.628, 22.36], [2.609, 5.015, 18.068], [1.368, 8.891, 18.631], [1.637, 2.538, 16.708], [4.807, 9.876, 22.362], [8.312, 4.626, 22.363], [6.496, 6.22, 19.697], [9.809, 1.199, 15.322], [8.407, 10.149, 20.157], [1.149, 3.669, 18.476], [4.81, 10.133, 20.2], [1.306, 3.184, 23.892], [2.994, 10.305, 18.247], [3.058, 3.51, 22.075], [4.744, 7.432, 19.795], [1.439, 2.083, 19.674], [3.132, 6.188, 19.718], [6.907, 5.087, 18.035], [8.307, 0.744, 23.83], [3.059, 8.759, 22.077], [-0.443, 0.778, 21.878], [8.329, 4.878, 20.231], [4.719, 2.109, 19.489], [6.557, 6.037, 21.882], [1.206, 9.57, 16.209], [0.488, 0.895, 16.788], [8.308, 3.186, 23.889], [4.806, 5.996, 23.834], [-0.298, 7.709, 18.153], [6.558, 2.041, 23.459], [-0.424, 6.305, 19.756], [6.557, 8.759, 22.075], [1.306, 0.742, 23.828], [3.057, 2.037, 23.46], [8.278, 3.662, 18.59], [1.268, 10.103, 20.259], [8.252, 8.968, 16.359], [2.841, 4.452, 14.912], [1.526, 6.463, 16.312], [8.268, 2.24, 20.117], [5.078, 9.222, 16.362], [6.55, 6.9, 15.883], [1.72, 0.67, 13.372], [7.96, 3.5, 9.847], [6.602, 10.214, 18.321], [9.756, 9.295, 14.361], [6.945, 0.61, 15.935], [5.066, 0.336, 12.772], [3.531, 9.491, 14.531], [0.892, 3.0, 14.192], [4.651, 3.54, 17.154], [6.546, 7.716, 18.203]]}, "run_times": ["melt and quench of 2 cells with the learned potential PET-MAD, 64 runs (159 atoms): 1,761 to 6,635 s each on 4 vCPUs (AMD EPYC, Intel Xeon).", "r²SCAN relaxation, 123 runs (159 atoms): 126 to 4,817 s each on 16 vCPUs (AMD EPYC, Intel Xeon).", "HSE06 single point, 4 runs (159 atoms): 655 to 1,001 s each on 16 vCPUs (Intel Xeon)."]}